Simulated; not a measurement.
{"formula": "Rb2C3O3N3H", "space_group": "Cmcm", "property": "band gap", "method": {"name": "HSE06, without phonons or spin–orbit coupling, but for the values that name the coupling", "program": "dft"}, "notes": ["HSE06's band edges were sought on its k-mesh, at points where the ground state's bands lie at or near their edges, and where its own levels pointed to a narrower gap. So a place that symmetry doesn't fix is usually taken from those bands, and is only rough.", "Coordinates of k are in the reciprocal axes of the conventional cell."], "structure": {"cell": {"a": 13.459, "b": 6.716, "c": 7.272}, "sites": [["Rb", "8e", 0.1768, 0, 0], ["C", "4c", 0, 0.2488, 0.25], ["C", "8g", 0.0901, 0.5421, 0.25], ["O", "4c", 0, 0.0594, 0.25], ["O", "8g", 0.1679, 0.6456, 0.25], ["N", "4c", 0, 0.6402, 0.25], ["N", "8g", 0.0901, 0.3427, 0.25], ["H", "4c", 0, 0.792, 0.25]], "relaxed_in": "r²SCAN", "starting_structure": "a calculated one from the Open Quantum Materials Database"}, "values": {"band_gap_eV": 6.02, "gap_type": "indirect, but nearly direct", "valence_top_at": "near k = (1, 0.25, 0)", "conduction_bottom_at": "zone-boundary point k = (0.5, 0.5, 0)", "least_direct_gap_eV": 6.03, "least_direct_gap_at": "near k = (0.02, 0.54, 0.06)", "band_gap_with_spin_orbit_eV": 6.02}, "measured": ["Measured: optical gap 4.96 eV (UV absorption cut-off edge)."], "ground_state": {"method": "r²SCAN", "program": "dft", "energy_above_hull_meV_per_atom": 0, "band_gap_eV": 5.07, "magnetic_order": "none"}, "notes_on_the_results": {"notes": ["Spin–orbit coupling doesn't change the gap in r²SCAN on this structure, and so is taken not to change HSE06's."], "on_the_method": {"known_error": "In our tests on 19 crystals other than halides to which it gave over 6 eV, HSE06 missed the measured gap, mostly an edge of absorption, by 0.65 eV on average, and was usually too narrow."}}, "run_times": {"this_property": ["HSE06 single point with band energies (24 atoms, 3×3×3 k-mesh, bands at 7 k-points): 14 s on 16 vCPUs (AMD EPYC).", "r²SCAN+SOC single point with band energies (24 atoms, 36 k-points, with a search for the band edges over many further k-points): 23 s on 16 vCPUs (Intel Xeon).", "Together these used 9.9 vCPU-minutes.", "Of these, the runs added for a study of the band edges with spin–orbit coupling (methods run: r²SCAN+SOC) used 6.1 vCPU-minutes.", "A calculation may also rest on runs that weren't added for it."]}}